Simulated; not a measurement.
{"formula": "TbVO3", "space_group": "P2_1/c", "property": "orbital make-up of the electronic states", "method": {"name": "r²SCAN+U (U = 1 eV on V), with Löwdin's projections of the states", "program": "our DFT code", "known_error": "In our tests on eleven compounds of Cr to Ni, VASP's U, which acts on other orbitals than our DFT code's, gave the d states 1 to 9 points more of the valence edge, in one made the lowest empty state another band's, and moved the d states' centre up by up to 0.4 eV and the anion's p down by up to 0.6 in the five where those were compared, while another choice of orbitals often changes a share by 10 to 60% of itself."}, "notes": ["Our DFT code projects the states on free atoms' orbitals, made orthogonal by Löwdin's method, and our own script averages over energy, so counts and shares are approximate.", "A shell's centre is the mean energy of the middle 80% of its filled states, over all its element's atoms, and its marks are the means around their 10% and 90% points. Its count includes its share of the bonds, so a formally empty shell has one too.", "What a shell has below the lowest energy that is counted, as in the 2s bands of N, O and F, is left out, so its count can be short.", "Energies are from the valence-band top, and states are counted down to −12 eV. A shell may have gaps between its marks, so its centre is a mean and needn't be a level. Weight in a distant band can pull a mark far out, and the centre too.", "The U lowers the filled states of the shell that it acts on and raises the empty ones, so these figures depend on its size.", "The shares of the highest filled and the lowest empty state are means over any states that are degenerate with them. Those within 0.3 eV can differ, since a flatter band nearby can outweigh that state.", "The rest of the states lies in shells that aren't named, such as most elements' outer s, or in no orbital, as between the atoms. Most metals' empty p shells aren't projected on, so their neighbours' counts and shares take in part of that weight.", "The d shell of Tb is wide enough to take in part of the neighbours' states, so its weight in the filled states can be too high.", "The remaining notes are on the crystal's structure and ground state.", "Tb is calculated as trivalent, with its 4f electrons held in the core, so their moment and levels are left out. Its PAW file is pslibrary's, regenerated with an added f projector that was set by agreement with VASP.", "Tb's filled 4f level can really lie above the anions' bands, and narrow the gap greatly.", "In our tests on oxides, the gap in r²SCAN with a U missed measured ones by 0.5 eV on average, and was about as often too wide as too narrow.", "r²SCAN+U can choose the wrong magnetic order, or give one to a crystal that really has none.", "With a U, an order of the d orbitals can distort a crystal far more than it really does."], "caution": "The crystal's structure or ground state is in some doubt; see the notes after the results.", "values": {"filled_shells": {"Tb 5d": {"electrons_per_atom": 1.2, "centre_eV": -4.72, "lower_mark_eV": -6.1, "upper_mark_eV": -2.8}, "V 3d": {"electrons_per_atom": 3.1, "centre_eV": -2.45, "lower_mark_eV": -5.7, "upper_mark_eV": -0.1}, "O 2p": {"electrons_per_atom": 5.0, "centre_eV": -4.17, "lower_mark_eV": -5.9, "upper_mark_eV": -2.6}}, "shares_within_0.3_eV_of_the_valence_band_top_percent": {"V 3d": 76, "O 2p": 21, "Tb 5d": 2, "the rest": 1}, "shares_within_0.3_eV_of_the_conduction_band_bottom_percent": {"V 3d": 84, "O 2p": 11, "Tb 5d": 3, "the rest": 1}, "shares_of_the_highest_filled_state_percent": {"V 3d": 76, "O 2p": 22, "Tb 5d": 1, "the rest": 1}, "shares_of_the_lowest_empty_state_percent": {"V 3d": 88, "O 2p": 7, "Tb 5d": 3, "the rest": 1}}, "structure": {"cell": {"a": 7.536, "b": 5.295, "c": 5.662, "beta": 90.1}, "sites": [["Tb", "4e", 0.25, 0.0213, 0.4297], ["V", "2a", 0, 0, 0], ["V", "2b", 0.5, 0, 0], ["O", "4e", 0.0548, 0.1965, 0.6909], ["O", "4e", 0.2502, 0.6088, 0.5365], ["O", "4e", 0.4431, 0.1864, 0.7024]], "relaxed_in": "r²SCAN+U (U = 1 eV on V)", "starting_structure": "a calculated one from the Materials Project"}, "ground_state": {"method": "r²SCAN+U", "program": "our DFT code", "energy_above_hull_meV_per_atom": 0, "magnetic_order_without_4f_moments": "antiferromagnetic"}, "notes_on_the_results": {"notes": ["The remaining notes are on the crystal's structure and ground state.", "The crystal's structure is within 0.1 Å of space group Pnma.", "The crystal's relaxation began in space group Pnma with 20 atoms in the primitive cell, and didn't keep that symmetry.", "The electrons with a U may settle in several states, and this is the lowest that a search found in this cell."]}, "run_times": {"this_property": ["Our DFT code, r²SCAN+U single point with density of states (20 atoms, 100 k-points, 880-point k-mesh for the density of states, spin-polarised): 7.0 min on 16 vCPUs (Intel Xeon)."]}}